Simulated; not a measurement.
{"material": "amorphous Al₆₄P₂₅B₁₁ oxide", "nominal_atomic_percent": {"Al": 23.27, "B": 4.0, "O": 63.64, "P": 9.09}, "how_its_cells_were_made": "The learned potential PET-MAD-S 1.6 cooled 6 melts of about 99 atoms (starting temperature 4000 to 4400 K) at 110 to 120 K/ps, with its pressure corrected to DFT's, to 45% of their starting temperature, and then to 300 K in a few ps. VASP, in r²SCAN+rVV10 without spin, then relaxed each glass's atoms and volume at 0 K. Springs kept the hot anions from pairing. So fast a quench leaves more disorder than a real glass has, and the composition may really crystallise or unmix.", "cell": "Number 6 of 6. One cell's values scatter about the glass's.", "atoms_in_the_cell": {"Al": 23, "B": 4, "O": 63, "P": 9}, "structure": {"method": "A learned potential's quench, last relaxed in r²SCAN+rVV10 by our DFT code.", "cubic_cell_side_angstrom": 10.212, "positions_angstrom": {"Al": [[5.19, 8.14, 0.62], [4.03, 9.94, 4.72], [1.36, 1.45, 9.05], [6.69, 9.11, 5.9], [2.06, 5.71, 6.81], [8.33, 3.87, 2.96], [1.86, 8.52, 8.37], [9.38, 6.89, 6.76], [7.5, 4.55, 8.34], [8.01, 0.95, 2.05], [5.26, 5.24, 2.84], [4.45, 0.46, 7.64], [7.78, 7.08, 9.66], [10.17, 3.84, 7.35], [4.35, 7.47, 7.98], [3.92, 5.25, 10.06], [10.04, 7.65, 3.7], [5.65, 2.58, 9.53], [0.85, 2.2, 1.87], [6.65, 6.61, 6.77], [4.7, 3.98, 7.45], [7.27, 10.14, 9.38], [8.9, 2.78, 0.06]], "B": [[2.54, 2.83, 6.97], [9.88, 5.01, 4.76], [9.85, 9.4, 8.08], [6.59, 4.65, 0.84]], "O": [[9.64, 4.86, 3.44], [1.63, 7.48, 3.59], [7.98, 0.16, 5.84], [1.49, 8.21, 10.13], [1.52, 3.87, 1.81], [6.66, 8.48, 9.83], [8.07, 1.06, 0.24], [6.29, 3.33, 8.06], [7.34, 4.92, 6.39], [2.63, 7.04, 7.74], [0.8, 10.13, 8.4], [1.27, 2.68, 7.81], [2.75, 6.03, 5.24], [0.13, 8.2, 7.55], [0.41, 5.56, 7.46], [9.92, 3.97, 5.63], [4.27, 3.73, 9.27], [8.88, 0.66, 3.57], [4.39, 0.93, 3.47], [5.15, 5.8, 7.5], [9.33, 7.51, 0.03], [7.87, 7.65, 6.0], [3.62, 1.98, 7.34], [3.8, 8.21, 4.51], [9.87, 4.5, 0.27], [0.06, 1.08, 5.67], [6.35, 8.86, 4.14], [6.56, 1.8, 2.6], [3.74, 6.21, 2.99], [7.34, 9.49, 1.95], [2.23, 0.87, 1.75], [2.34, 0.22, 5.05], [2.94, 4.21, 7.09], [9.07, 2.57, 1.96], [4.55, 1.79, 1.15], [2.98, 1.02, 9.64], [0.37, 1.96, 0.15], [5.75, 0.82, 8.91], [6.93, 3.3, 0.34], [5.3, 3.52, 5.78], [7.1, 5.5, 9.98], [8.27, 7.47, 3.18], [2.14, 5.18, 10.02], [5.14, 4.98, 1.08], [8.88, 3.41, 8.48], [0.79, 6.32, 1.47], [3.54, 9.21, 8.12], [5.98, 7.47, 2.09], [4.36, 7.01, 9.78], [6.0, 5.52, 4.48], [1.0, 1.89, 3.57], [5.8, 8.13, 7.16], [2.1, 2.63, 5.59], [8.58, 9.66, 8.33], [7.43, 3.39, 4.43], [0.1, 8.59, 2.04], [8.08, 6.37, 8.05], [4.13, 9.54, 0.96], [10.0, 6.38, 5.12], [5.16, 0.04, 6.04], [9.92, 9.03, 4.83], [7.09, 4.83, 2.17], [4.72, 3.43, 3.1]], "P": [[5.09, 2.03, 2.72], [2.96, 6.99, 4.07], [1.44, 1.44, 4.92], [9.19, 0.13, 4.94], [3.4, 0.66, 0.85], [7.04, 8.32, 2.89], [6.49, 4.25, 5.24], [1.01, 4.89, 0.8], [0.39, 7.73, 0.84]]}}, "density": {"method": "The volume that VASP's r²SCAN+rVV10 gave after the learned potential's quench.", "known_error": "It was 4% from the measured density (root mean square) in 45 oxide glasses and dense films.", "g_per_cm3": 3.04}, "thermal_conductivity": {"method": "Calculated by the harmonic theory of Allen and Feldman, in r²SCAN+rVV10 without spin, by our plane-wave PAW DFT code. That relaxed the cell's atoms again at its volume, to 0.003 eV/Å, and found its force constants by perturbation theory, at 500 eV and Γ. They were interpolated to 4×4×4 wavevectors, with the long-ranged forces of the Born charges. A mode's diffusivity sums its couplings to the others by the heat flux, and we gave that sum's delta function a Gaussian's standard deviation of 1.6 meV, which is four spacings of the lower half of the modes. The modes have Bose–Einstein statistics, and the structure is frozen at every temperature. Anharmonicity, the long free paths of sound waves, any electrons' heat and a film's interfaces are left out.", "known_error": "It usually reads low, and it failed its check on films. For about 55 bulk oxide glasses at room temperature, it gave a median 0.8 of the measured value, and 0.65 to 1.1 for eight in ten. About a quarter of those were measured as diffusivities, which we multiplied by our own heat capacities. For 19 oxide and nitride films the median was 0.8 too, but that range was 0.5 to 1.6, and it predicted the changes between one laboratory's films no better than assuming none. In–Zn and In–Ga–Zn oxides read 0.45 to 0.75, and no oxide of Hf or Zr could be checked. Other temperatures are nearly unchecked, and the cold values can be much lower still, as Si₃N₄'s was at 100 K.", "at_300_k_w_per_m_k": 1.18, "along_x_y_and_z_at_300_k_w_per_m_k": [1.29, 1.13, 1.14], "by_temperature_w_per_m_k": {"100 K": 0.475, "150 K": 0.735, "200 K": 0.932, "250 K": 1.08, "300 K": 1.18, "400 K": 1.32, "500 K": 1.41, "600 K": 1.46}}, "dielectric_response": {"method": "Perturbation theory in r²SCAN+rVV10 by our DFT code, on a shifted 2×2×2 mesh, with the ions' part from the harmonic modes at Γ. One soft mode can dominate that part in a cell.", "known_error": "These weren't themselves checked against measurements. In 356 oxide cells both constants were a median 2% above those of a method in VASP, whose static constant erred by about 25% against measured oxides. That one was 1.6 to 1.8 times too high for five of nine films with much La or Zr, and only 0.4 to 0.6 of the four highest measured constants, those of Nb₂O₅, SrTa₂O₆, LaLuO₃ and a bismuth borate.", "electronic_dielectric_constant": 2.66, "static_dielectric_constant": 6.65, "mean_born_charges_e": {"Al": 2.9, "B": 2.26, "O": -1.71, "P": 3.57}}, "run_times": ["r²SCAN+rVV10 relaxation, perturbation theory with a field and Allen–Feldman sums in our DFT code (99 atoms): 372 s on 16 vCPUs (AMD EPYC)."]}